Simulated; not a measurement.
{"formula": "Na2VO(P2O7)", "space_group": "P4bm", "property": "Bader charges", "method": {"name": "r²SCAN+U (U = 1 eV on V), with Bader's analysis of the density", "program": "our DFT code", "known_error": "In our tests on over 100 crystals, our DFT code's and VASP's mean charges of an element differed by 0.01 e in the median, and by about 0.3 e at most, in perchlorates, where our DFT code's match a calculation with all the electrons."}, "notes": ["Sites are numbered by element in the order of the structure's list, and are given only where an element's atoms differ by 0.05 e or more.", "A Bader charge is not an oxidation state: in a salt it's usually smaller, and in an alloy it also counts how the atoms share the space.", "Our own script averages the atoms' charges, and gives any maximum of the density on a bond between two like atoms of a non-metal or metalloid to those atoms.", "The remaining notes are on the crystal's structure and ground state.", "A real form can lie above another if it is made at high pressure or temperature. DFT can also misrank two forms, as r²SCAN puts rutile above anatase, and hcp Co above bcc.", "r²SCAN+U can choose the wrong magnetic order, or give one to a crystal that really has none.", "A U can give moments to a compound with one d electron that really has none, as it does the metal SrVO₃, and VO₂, whose ions really pair."], "caution": "The crystal's structure or ground state is in some doubt; see the notes after the results.", "values": {"mean_charges_e": {"Na": 0.92, "V": 2.16, "P": 3.87, "O": -1.47}, "charges_of_unlike_sites_e": {"O1": -0.87, "O2": -1.63, "O3": -1.57, "O4": -1.52}, "mean_basin_volumes_Å3": {"Na": 9.8, "V": 7.9, "P": 3.0, "O": 16.6}}, "structure": {"cell": {"a": 8.251, "c": 4.88}, "sites": [["Na", "4c", 0.1744, 0.6744, 0], ["V", "2a", 0, 0, 0.4469], ["P", "4c", 0.3707, 0.8707, 0.4607], ["O", "2a", 0, 0, 0.7727], ["O", "2b", 0.5, 0, 0.3385], ["O", "4c", 0.3719, 0.8719, 0.7658], ["O", "8d", 0.0772, 0.2127, 0.3236]], "relaxed_in": "r²SCAN+U (U = 1 eV on V)", "starting_structure": "a calculated one from the Materials Project"}, "ground_state": {"method": "r²SCAN+U", "program": "our DFT code", "energy_above_hull_meV_per_atom": 48, "magnetic_order": "antiferromagnetic"}, "notes_on_the_results": {"notes": ["The remaining notes are on the crystal's structure and ground state.", "Another structure of this formula, one from the Materials Project in space group P2_1/c, lies 38 meV per atom below the crystal."]}, "run_times": {"this_property": ["Our DFT code, r²SCAN+U single point with Bader charges (26 atoms, 128 k-points, spin-polarised): 56 s on 16 vCPUs (AMD EPYC)."]}}